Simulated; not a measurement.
{"formula": "Ta4Nb2Mo", "space_group": "P-1", "property": "electric field gradients and quadrupole couplings", "method": {"name": "r²SCAN", "program": "dft", "known_error": "In our tests on 74 crystals, 83 quadrupole couplings of various elements lay typically 10% from the measured ones, and within 25% four times in five, though small ones can be far off."}, "notes": ["The gradients are for atoms at rest. Vzz is the tensor's principal value of largest size. A coupling is the size of eQVzz/h, for the isotope's tabulated quadrupole moment Q (Stone, IAEA, INDC(NDS)-0833, 2021). A site's number counts its element's sites in the structure's order.", "Spin–orbit coupling is left out, which can move the gradients at and beside Ta. In our tests it moved some heavy elements' by next to nothing, and Bi's in Bi₂Se₃ by over half."], "caution": "Some of these results are doubtful; see the notes after them.", "structure": {"cell": {"a": 2.868, "b": 7.072, "c": 7.144, "alpha": 118.25, "beta": 97.38, "gamma": 97.5}, "sites": [["Ta", "2i", 0.1304, 0.5778, 0.8612], ["Ta", "2i", 0.2809, 0.1403, 0.7169], ["Nb", "2i", 0.4479, 0.7141, 0.5732], ["Mo", "1a", 0, 0, 0]], "relaxed_in": "r²SCAN", "starting_structure": "a calculated one from the Alexandria database"}, "values": {"sites": {"Ta1": {"Vzz_1e21_V_per_m2": -3.62, "asymmetry": 0.48, "isotope": "181Ta", "quadrupole_coupling_size_MHz": 278, "highest_NQR_line_MHz": 58.1}, "Ta2": {"Vzz_1e21_V_per_m2": 3.51, "asymmetry": 0.41, "isotope": "181Ta", "quadrupole_coupling_size_MHz": 269, "highest_NQR_line_MHz": 56.6}, "Nb": {"Vzz_1e21_V_per_m2": -2.32, "asymmetry": 0.84, "Vzz_axis": "at 82° to its shortest bond (to Nb)", "isotope": "93Nb", "quadrupole_coupling_size_MHz": 18.0, "highest_NQR_line_MHz": 2.82}, "Mo": {"Vzz_1e21_V_per_m2": 1.46, "asymmetry": 0.41, "isotope": "95Mo", "quadrupole_coupling_size_MHz": 0.779, "highest_NQR_line_MHz": 0.227}}}, "ground_state": {"method": "r²SCAN", "program": "dft", "energy_above_hull_meV_per_atom": 38, "magnetic_order": "none"}, "notes_on_the_results": {"notes": ["At Nb, a coarser mesh of k-points changes the gradient by 6%.", "By Löwdin's projections, Nb's d orbitals hold 4.40 electrons, and dxy + dx²−y² − (dxz + dyz)/2 − dz² is +0.06, with z along the axis of Vzz. These counts move charge from anions to cations, so they compare only between sites with like neighbours, and to about 0.03 electron. A positive imbalance makes Vzz more positive, but uneven p orbitals, which aren't counted, often outweigh it.", "At Ta1, Ta2 and Mo, a coarser mesh of k-points may change the gradient by up to a quarter, or by 0.04 × 10²¹ V/m² where it is small.", "Where the asymmetry is near 1, Vzz's sign and axis say little."]}, "run_times": {"this_property": ["r²SCAN single point with electric field gradients, 2 runs (7 atoms): 29 s (1,728 k-points) and 63 s (3,696 k-points) on 16 vCPUs (Intel Xeon).", "r²SCAN single point (7 atoms, 833 k-points): 16 s on 16 vCPUs (Intel Xeon).", "Together these used 29 vCPU-minutes."]}}